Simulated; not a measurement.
{"formula": "BiSI", "space_group": "Pnma", "property": "relaxed structure and ground state", "method": {"name": "revPBE+D3", "program": "dft", "in_general": "The crystal is relaxed with density functional theory in a plane-wave PAW code, using revPBE+D3, with spin. That is revPBE, a GGA functional, with the D3(BJ) correction for dispersion forces. DFT starts from a learned potential's guess (PET-MAD or PET-OMat) where that lies near the starting structure, and from the starting structure too where the guess goes far. A few collinear magnetic orders are tried wherever a moment survives, and the relaxation keeps the starting symmetry unless such an order lowers it. All this is at 0 K, for perfectly ordered crystals, without zero-point energy, spin–orbit coupling or a Hubbard U.", "caveats": ["Spin–orbit coupling, which is left out, may narrow this gap. In our tests on 266 insulators with bismuth, pooled over methods from PBE and r²SCAN to hybrids and G₀W₀, it took 0.45 eV off the gap in the median, and up to 1.7."]}, "values": {"volume_Å3_per_atom": 28.83, "density_g_per_cm3": 7.07, "formation_energy_eV_per_atom": -0.491, "band_gap_eV": 1.71, "least_direct_gap_eV": 1.73, "magnetic_order": "none"}, "structure": {"cell": {"a": 8.344, "b": 4.158, "c": 9.97}, "sites": [["Bi", "4c", 0.1469, 0.25, 0.1208], ["S", "4c", 0.3408, 0.25, 0.4421], ["I", "4c", 0.5011, 0.25, 0.8335]], "relaxed_in": "revPBE+D3", "starting_structure": "a measured one from the Crystallography Open Database", "before_relaxation": {"space_group": "Pnma", "cell": {"a": 8.46, "b": 4.14, "c": 10.15}, "sites": [["Bi", "4c", 0.13, 0.25, 0.127], ["S", "4c", 0.325, 0.25, 0.46], ["I", "4c", 0.48, 0.25, 0.82]]}}, "measured": ["Measured at an unlisted temperature: a = 8.460 Å, b = 4.140 Å and c = 10.150 Å (Dönges, Zeitschrift für anorganische und allgemeine Chemie 263, 112, 1950; COD 1535800). The relaxed volume is 2.7% smaller. In the measured cell, the relaxed fractional coordinates put every atom within 0.23 Å of its measured place."], "notes_on_the_results": {"notes": ["Relaxed BiSI: space group Pnma, 12 atoms in the primitive cell, 28.83 Å³ per atom, 7.07 g/cm³", "Neighbours: Bi has 3 S (1 at 2.63 and 2 at 2.74 Å) and 4 I (2 at 3.22 and 2 at 3.63 Å) [1 more S at 3.59 Å]. S has 3 Bi (1 at 2.63 and 2 at 2.74 Å). I has 4 Bi (2 at 3.22 and 2 at 3.63 Å, the nearest two 81° apart).", "The strongest bonds, judged by their lengths, form chains, and the shortest contact between those is Bi–S at 3.59 Å.", "DFT ends in this structure both from the starting structure and from a learned potential's guess.", "Formation energy: −0.491 eV per atom, from rhombohedral Bi (space group R-3m), orthorhombic S₈ (space group Fddd) and solid I₂ (space group Cmce).", "Magnetism: no moments survive from a start with parallel spins.", "Band gap (revPBE+D3): 1.71 eV, indirect, from a point near k = (0, 0, 0.46) to a point near k = (0.26, 0, 0.44). At their nearest, the two edges' k-points lie 0.20 Å⁻¹ apart. The least direct gap is 1.73 eV, at a point near k = (0.23, 0, 0.44). Spin–orbit coupling, which is left out, may narrow this gap. In our tests on 266 insulators with bismuth, pooled over methods from PBE and r²SCAN to hybrids and G₀W₀, it took 0.45 eV off the gap in the median, and up to 1.7. Here k is in the reciprocal axes of the conventional cell."]}, "run_times": {"this_calculation": ["revPBE+D3 single point, 2 runs (12 atoms, 36 k-points, spin-polarised): 18 to 19 s each on 4 vCPUs (AMD EPYC).", "revPBE+D3 relaxation, 4 runs (12 atoms): from 8 s (16 k-points, 6 steps) to 14 s (36 k-points, 9 steps) on 4 vCPUs, summing to 42 s.", "revPBE+D3 relaxation (12 atoms, 120 k-points, 5 steps): 11 s on 16 vCPUs (Intel Xeon).", "revPBE+D3 single point with band energies, 5 runs (12 atoms, 36 k-points): from 10 s (bands at 35 k-points) to 35 s (bands at 57 k-points) on 4 vCPUs, summing to 84 s.", "s-dftd3, D3 dispersion energies at several volumes (12 atoms): 1 s on 4 vCPUs (Intel Xeon).", "Together these used 14 vCPU-minutes."]}}